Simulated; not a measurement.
{"formula": "Ni2Te", "space_group": "P-3m1", "property": "relaxed structure and formation energy", "method": {"name": "r²SCAN+rVV10", "program": "dft", "known_error": "On layered crystals in our tests, it missed measured formation enthalpies by 0.08 eV per atom and volumes by 1.9% on average. Its competing phases and elements may have used any of our builds. Put on one zero, their energies agreed within 0.13 meV per atom in nine of ten, but about one magnetic run in fifty ended in another state."}, "notes": ["A learned potential took the relaxation's first steps, and DFT finished it. No distortion of lower symmetry was looked for, except any that an order of spins or orbitals brings, so the crystal may be unstable against one.", "The values with spin–orbit coupling rest on a further run, with no atom moved. All the others leave it out.", "The hull is built from a list of measured and predicted phases of these elements, in the same method. Most of those were relaxed by a learned potential and then loosely by DFT, which in a few left the potential's cell as it was.", "In our tests the cohesive energies of 22 transition metals missed by 0.4 eV per atom on average, and a compound carries its elements' errors in proportion.", "The states at the Fermi level are averaged over about 0.1 eV.", "A label such as Ni1 counts that element's sites, in the structure's order.", "The formation energy is relative to ferromagnetic fcc Ni and trigonal Te.", "Our list of phases has no other structure of this formula, so none was compared."], "structure": {"cell": {"a": 3.976, "c": 7.435}, "sites": [["Ni", "2c", 0, 0, 0.1614], ["Ni", "2d", "1/3", "2/3", 0.0561], ["Te", "2d", "1/3", "2/3", 0.7121]], "relaxed_in": "r²SCAN+rVV10", "before_relaxation": {"source": "a calculated one from the Alexandria database", "space_group": "P-3m1", "cell": {"a": 4.036, "c": 7.594}, "sites": [["Ni", "2c", 0, 0, 0.1605], ["Ni", "2d", "1/3", "2/3", 0.0565], ["Te", "2d", "1/3", "2/3", 0.716]]}}, "values": {"formation_energy_eV_per_atom": -0.124, "energy_above_hull_meV_per_atom": 15, "cohesive_energy_eV_per_atom": 4.23, "band_gap_eV": 0.0, "states_at_fermi_level_per_eV_per_atom": 0.6, "unenhanced_sommerfeld_coefficient_mJ_per_K2_per_mol_of_atoms": 1.42, "density_g_per_cm3": 7.99, "volume_Å3_per_atom": 16.96, "magnetic_order": "none", "formation_energy_with_spin_orbit_eV_per_atom": -0.118, "band_gap_with_spin_orbit_eV": 0.0, "states_at_fermi_level_with_spin_orbit_per_eV_per_atom": 0.61, "dimensions_of_bonding": 2, "is_polar": false, "nearest_neighbours_Å": {"Ni–Ni": 2.4, "Ni–Te": 2.48}, "neighbours": {"Ni1": "7 Ni (1 at 2.40, 3 at 2.43 and 3 at 2.81 Å) and 3 Te at 2.48 Å", "Ni2": "9 Ni (3 at 2.43, 3 at 2.44 and 3 at 2.81 Å) and 4 Te (1 at 2.56 and 3 at 2.87 Å)", "Te": "7 Ni (3 at 2.48, 1 at 2.56 and 3 at 2.87 Å)"}, "lowest_mixture_of_other_formulas": [{"formula": "Ni3Te2", "space_group": "R32", "share_of_atoms": 0.833, "formation_energy_eV_per_atom": -0.168, "structure_is_by_analogy": true}, {"formula": "Ni", "share_of_atoms": 0.167}], "energy_above_that_mixture_meV_per_atom": 15}, "notes_on_the_results": {"notes": ["Through its 3 Te, Ni1 shares edges with 3 Ni, and corners with 12 Ni (Ni–Te–Ni 68 to 121°). Through its 4 Te, Ni2 shares edges with 6 Ni, and corners with 12 Ni (Ni–Te–Ni 68 to 121°).", "The strongest bonds, judged by their lengths, form layers, and the shortest contact between those is Te–Te at 3.90 Å.", "The Ni₃Te₂ in the mixture lies 9 meV per atom below a measured form, which is in space group P2_1/m (COD 1533591).", "The relaxed crystal is itself among the listed phases, one from Alexandria.", "No lower state came from starting with parallel or opposed spins."]}, "run_times": {"relaxation_and_ground_state": ["The learned potential PET-OMat, first guess at the structure, which DFT may not use (6 atoms): 8 s on 4 vCPUs (AMD EPYC).", "r²SCAN+rVV10 single point, 12 runs: from 5 s (6 atoms, 375 k-points, light settings) to 39 s (12 atoms, 250 k-points, spin-polarised, light settings) on 4 vCPUs, summing to 2.0 min.", "r²SCAN+rVV10 relaxation, 2 runs (6 atoms): 17 s (1,029 k-points, 6 steps) and 18 s (450 k-points, 7 steps) on 4 vCPUs.", "r²SCAN+rVV10 single point with band energies (6 atoms, 576 k-points, bands at 292 k-points): 14 s on 4 vCPUs (Intel Xeon 6975P-C).", "r²SCAN+rVV10 single point with density of states (6 atoms, 243 k-points, 1,944-point k-mesh for the density of states): 17 s on 4 vCPUs (Intel Xeon Platinum 8488C).", "r²SCAN+rVV10+SOC single point with density of states (6 atoms, 243 k-points, 1,944-point k-mesh for the density of states): 34 s on 4 vCPUs (AMD EPYC 9R45).", "Together these used 15 vCPU-minutes."]}}